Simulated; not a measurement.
{"formula": "KSrCoBr5", "space_group": "C2/c", "property": "refractive index and optical absorption", "method": {"name": "r²SCAN+U+rVV10 by independent particles, moved to HSE06's gap, without excitons, local fields, phonons or spin–orbit coupling", "program": "dft", "known_error": "We have no test on magnets, and in our tests on 54 other crystals with direct gaps over 1.2 eV, it missed the refractive index measured below the gap by 3% on average."}, "notes": ["In a magnet one shift for all transitions is crude, and those within an ion's own shell, which colour many such crystals, are missing.", "The onsets share the error of HSE06's gap. In our tests on 44 magnetic insulators of 3d metals, HSE06 missed the measured gap, mostly an edge of absorption, by 0.7 eV on average, and was usually too wide.", "The remaining notes are on the crystal's structure and ground state.", "In our tests on five chlorides and bromides, the gap in r²SCAN with a U was up to 1.5 eV too narrow.", "r²SCAN+U+rVV10 can choose the wrong magnetic order, or give one to a crystal that really has none."], "caution": "The crystal's structure or ground state is in some doubt; see the notes after the results.", "structure": {"cell": {"a": 9.408, "b": 12.619, "c": 10.285, "beta": 112.63}, "sites": [["K", "4e", 0, 0.3595, 0.25], ["Sr", "4a", 0, 0, 0], ["Co", "4e", 0, 0.6822, 0.25], ["Br", "4e", 0, 0.1086, 0.25], ["Br", "8f", 0.1364, 0.2103, 0.6414], ["Br", "8f", 0.1656, 0.4293, 0.9419]], "relaxed_in": "r²SCAN+U+rVV10 (U = 2.3 eV on Co)", "starting_structure": "a calculated one from the Alexandria database"}, "values": {"refractive_index_at_long_wavelengths": 1.7, "electronic_permittivity": 2.88, "refractive_index_at_589_nm": 1.73, "refractive_index_at_589_nm_by_polarisation": {"nearly perpendicular to the bc plane": 1.72, "along b": 1.73, "at 4° from c": 1.73}, "birefringence_at_long_wavelengths": 0.015, "birefringence_at_589_nm": 0.017, "abbe_number": 32, "onset_of_direct_absorption_at_1_per_μm_eV": 4.38, "onset_above_band_gap_eV": 0.07, "onset_of_direct_absorption_at_10_per_μm_eV": 4.59, "direct_absorption_at_589_nm_per_μm": 0, "efficiency_of_an_ideal_solar_cell_0.5_μm_thick_by_direct_absorption_percent": 0.0}, "ground_state": {"method": "r²SCAN+U+rVV10", "program": "dft", "energy_above_hull_meV_per_atom": 66, "magnetic_order": "antiferromagnetic", "kind_of_order_is_decided_in_this_method": false}, "notes_on_the_results": {"notes": ["Every transition is moved up by 0.99 eV, which makes the least direct gap 4.34 eV, as in HSE06. The band gap in HSE06 is 4.31 eV, and without phonons nothing is absorbed between the two.", "The transition across r²SCAN+U+rVV10's least direct gap is weak: its Kane energy 2|p|²/m is 0.06 eV, as a mean over polarisations. That is summed over the 3 transitions within about 0.03 eV of the lowest. The first transition at that point whose mean Kane energy is 1 eV or more lies 2.71 eV higher.", "The polarisations' onsets lie close together: their spread, from where one reaches 1 per μm to where all do, is 0.05 eV.", "Up to 11 eV, the mean ε₂, smoothed by 0.1 eV, has peaks of 0.64 at 5.0 eV, 3.5 at 7.6 eV and 4.1 at 9.1 eV.", "The remaining notes are on the crystal's structure and ground state.", "The magnetic order is undecided, since the lowest states are too close to rank with confidence.", "The gap depends on the order: in r²SCAN+U+rVV10 and on the same k-points, another state, with a net moment of 3.0 μB per formula unit, has a gap that is 0.07 eV narrower."]}, "run_times": {"this_property": ["HSE06 single point with band energies (32 atoms, 4 k-points, bands at 6 k-points, spin-polarised): 63 s on 32 vCPUs (AMD EPYC).", "r²SCAN+U+rVV10 single point with independent-particle optics (32 atoms, 48 k-points, 24-point k-mesh for the optics, 373 bands, k·p interpolation between the k-points, spin-polarised): 4.9 min on 16 vCPUs (Intel Xeon).", "r²SCAN+U+rVV10 single point with independent-particle optics (32 atoms, 48 k-points, 1 k-point for the optics, 116 empty bands, spin-polarised): 2.6 min on 16 vCPUs (Intel Xeon).", "Together these used 2.6 vCPU-hours."]}}